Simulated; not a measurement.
{"formula": "Re2P", "space_group": "Pnma", "property": "the elastic constants, and the bulk, shear and Young's moduli", "method": {"name": "small strains, starting from the crystal as relaxed in revPBE", "program": "our DFT code", "run_in": "revPBE", "as_run": ["Our DFT code strained the relaxed crystal, in revPBE."], "in_general": "The cell is strained slightly along each independent direction, its atoms are relaxed, and the elastic constants are read from the stresses, in the ground state's own method and magnetic order. The moduli are Hill's means for a dense polycrystal at 0 K. They say how a perfect crystal gives at first, and nothing of when it yields or breaks. Our DFT code, VASP or ABINIT gives the forces and stresses, and our own scripts fit the constants to them. Outside our DFT code they also relax the atoms, and they correct VASP's stress for its cutoff."}, "notes": ["Our DFT code strained the relaxed crystal, in revPBE."], "structure": {"cell": {"a": 5.578, "b": 2.964, "c": 10.136}, "sites": [["Re", "4c", 0.1469, 0.25, 0.2131], ["Re", "4c", 0.174, 0.25, 0.9353], ["P", "4c", 0.0973, 0.25, 0.6019]], "relaxed_in": "revPBE", "starting_structure": "a measured one from the Crystallography Open Database"}, "values": {"bulk_modulus_in_GPa": 292, "shear_modulus_in_GPa": 181, "Young's_modulus_in_GPa": 451}, "notes_on_the_results": {"notes": ["Elastic constants in GPa (atoms relaxed under strains of about 2%, x along a and y in the plane of a and b): C₁₁ = 619, C₁₂ = 197, C₁₃ = 183, C₂₂ = 483, C₂₃ = 151, C₃₃ = 486, C₄₄ = 204, C₅₅ = 181, C₆₆ = 173.", "A polycrystal, by Hill's mean: bulk modulus 292 GPa, shear modulus 181 GPa, Young's modulus 451 GPa, Poisson's ratio 0.24."]}, "run_times": {"this_calculation": ["Our DFT code, revPBE relaxation in a fixed cell for the elastic constants, 6 runs (12 atoms, 1,932 k-points): from 74 s to 2.1 min (both of those: 6 steps) on 16 vCPUs (AMD EPYC), summing to 9.2 min."]}}